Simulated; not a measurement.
{"step": "Cu(acac)2* → Cu(CH3C(O)CHC(CH2)O)(acac)* + H*", "covered_by": "CH3CH(CH2)CH3*, 5 in the cell, or 2.7 a nm²", "abbreviations": {"CH3CH(CH2)CH3": "isobutyl, C4H9", "acac": "acetylacetonate, C5H7O2"}, "face": "θ-CuAl₂(001)", "about": "Part of a network of reactions for the thermal atomic layer deposition of CuAl2 on itself. The slab was cut from the crystal at rev-vdW-DF2's lattice (a = 6.044, c = 4.870 Å), and is 7.1 Å thick, with its lowest 55% of atoms held and Al outermost. In rev-vdW-DF2 it had the lowest surface energy of 29 endings of 9 low-index faces that aren't polar, each in its smallest cell, at chemical potentials midway between those of the film's equilibria with its two neighbouring solids. In rev-vdW-DF2's tests of this slab with Cl, CO and an adatom, a finer k-mesh than the energies' moved an energy of adsorption by up to 0.07 eV (5.8%), a wider cell (where the site was the same) by 0.02 eV (1.8%), and more held layers by 0.10 eV (8.0%), where the percentages are of those energies' mean size. The film is taken to be this form of the crystal, though it may grow in another, or be amorphous.", "method": "Plane-wave PAW DFT in our DFT code. rev-vdW-DF2 made the structures and vibrations, from starts that learned potentials proposed, and r²SCAN+rVV10, optB88-vdW and RPBE are single points on those structures. optB88-vdW is close kin to rev-vdW-DF2, so their agreement shows little. RPBE has no dispersion, so it binds large fragments too weakly, to the slab and to each other. A star marks what is adsorbed. Energies are electronic, with no zero-point energy unless they say so. PET-MAD ran with D3 dispersion. The slab is Al80Cu30, with its lowest 60 atoms held, in a cell of 1.83 nm² by 25 Å, with a dipole correction. Its k-mesh is 2×2 shifted for structures and 3×3 for energies, which are extrapolated from a Gaussian smearing of 0.2 eV. Each energy had a search for lower electronic states. rev-vdW-DF2's also tested for a magnet, and the other methods have spin only where it found one. In a bond or a structure the slab's atoms are marked (s) and the layer's (l), and z is from the slab's highest atom under the layer alone. Atoms count as bonded within 1.22 times the sum of their covalent radii plus 0.1 Å, and hollows of different stacking aren't told apart. Wavenumbers are with the slab held still, so by the reduced mass the stretch of a bond to one of its atoms is too low, by up to about half where that atom is much the lighter. The layer is held still too, so the stretch of a heavy atom's bond to one of its light atoms can be several times too low. The layer's copies are spectators, and whatever the equation names is added to them. Every structure has that same count, which stay whole on the slab but are arranged anew, and its energy is taken against the layer alone, as its own search arranged it, which needn't be the lowest way. What is added can squeeze the spectators into the rest of a small cell, which can cost more than on a wide face at this coverage. Only a metal atom that is added, bare or in a complex, may bond to spectators, and not if one of its ligands is their like. Any other bond to one counts as another species, and so as another step. Whether such a layer would form, or last at a process's temperature, isn't tested here. Each reactant and product is at its lowest found, in a cell of its own with the whole layer. But Cu(acac)2* was sought by landing the free molecule, so a lower form may lie behind a barrier. A path may pass through such a form, and the values still count from the given one.", "the_layer_alone_in_rev-vdW-DF2": {"copies_by_their_bonds": {"C to 1 Al": 5}}, "search": "The learned potential PET-MAD began 18 scans and 40 guesses with the bonds half made, tried tops in 64 further arrangements of the spectators, and refined the lowest. A further search put DFT's top on the clean face among the spectators. Another search began from a low pose of Cu(acac)2* that DFT had relaxed. DFT tried only the lowest few paths, and a lower one may exist. Moves between sites, of the spectators too, are taken to be faster than the step.", "known_errors": ["Against 15 barriers of small molecules on Ru, Rh, Ir and NiAl, derived from measurements (three are those of functionals that match molecular beams, one of them RPBE), the mean absolute error was 0.41 eV (46% of the mean size) in rev-vdW-DF2, 0.50 (55%) in r²SCAN+rVV10, 0.35 (39%) in optB88-vdW and 0.16 (18%) in RPBE. On average rev-vdW-DF2 put the 7 from the gas 0.56 eV (77%) too low, the 5 splittings on the surface 0.29 eV (31%) too low and the 3 recombinations 0.28 eV (22%) too high. In rev-vdW-DF2, 29 differences between them of over 0.2 eV (0.87 on average) were 58% off, and 86% had the right sign. So rev-vdW-DF2 missed our pass mark (0.2 eV and 25%, with differences under 50% off and 85% right in sign). RPBE met it. Trends between faces are barely tested. No measured case had a halogen, a precursor or a large ligand, or was on Mo or a silicide.", "In all 26 whole reactions that were checked against tabulated enthalpies (of metal halides, carbonyls and RuO₄), all four methods put the way from the gaseous precursor to the film too far uphill, by a mean 1.6 to 1.9 eV a molecule (47% to 57% of the mean size). Their spread doesn't show this error, and how it's shared among the steps is unknown.", "That check is of clean faces. Among spectators only two values were checked, water's binding among O on Ru and CO's barrier to burning among O on Rh (with 0.44 of a layer, against the measured 0.5), and the mean absolute error was 0.18 eV (20% of the mean size) in rev-vdW-DF2, 0.33 (37%) in r²SCAN+rVV10, 0.18 (21%) in optB88-vdW and 0.27 (30%) in RPBE. These are too few for a pass.", "A lower arrangement may exist. A fragment that is no step's reactant has seldom had such a start.", "Of 161 random states and tops on covered faces, a search twice as long from another seed found one lower by over 0.1 eV for 29 (18%), by 1.12 eV at most, and only a higher one for 25. It found one for 1 of the 2 that had none.", "In 14 random cases with no spin in the narrower cells, VASP's r²SCAN+rVV10 gave the saddles' heights over their two ends within 0.008 eV of this program's on average (1.0% of their mean size), and 0.04 eV at worst."], "outcome": "The top is a saddle that was converged on DFT's forces, with a negative curvature along its mode. DFT relaxations from its two sides gave the structures before and after it. Those could stop at 0.05 eV/Å, so either may be a shelf and no true minimum.", "top_above_the_reactants_eV": {"covered": {"rev-vdW-DF2": 0.97, "r²SCAN+rVV10": 0.9, "optB88-vdW": 0.96, "RPBE": 1.32, "range": "0.42 eV, 40% of their mean size (0.07 eV without RPBE)"}, "clean": {"rev-vdW-DF2": 1.11, "r²SCAN+rVV10": 1.38, "optB88-vdW": 1.16, "RPBE": 0.87}}, "top_above_the_free_molecule_eV": {"covered": {"rev-vdW-DF2": -3.44, "r²SCAN+rVV10": -3.72, "optB88-vdW": -3.94, "RPBE": 0.96, "range": "4.90 eV, 163% of their mean size (0.50 eV without RPBE)", "signs": "differ, but only by RPBE's"}, "clean": {"rev-vdW-DF2": -3.51, "r²SCAN+rVV10": -3.36, "optB88-vdW": -3.79, "RPBE": -1.34}}, "rise_of_the_top_from_the_clean_face_eV": {"rev-vdW-DF2": 0.07, "r²SCAN+rVV10": -0.36, "optB88-vdW": -0.15, "RPBE": 2.29, "range": "2.65 eV, 369% of their mean size (0.43 eV without RPBE)", "signs": "differ"}, "entrance": "PET-MAD pressed the molecule through the layer onto the slab and lifted it off in several ways, and DFT relaxed only the highest point of the lowest one or two, with the height of its centre held and springs that keep its bonds from stretching far, which can raise it. A point whose layer then moved by over 0.8 Å is passed over, so the easiest way in may be lower. It lay 7.0 Å from the slab, and at -0.09 eV against the free molecule in rev-vdW-DF2. So no clear barrier over the gas was seen, but the potential may hide one further in. The layer moved by up to 0.5 Å in that relaxation, so a point further in may lie higher.", "rates": {"about": "By transition-state theory, at kT/h over the highest in free energy of the top and the two sides, with no tunnelling, diffusion or count of equivalent paths. Where two fragments meet, a constant is per site, and is to be multiplied by both coverages. The adsorbate's atoms vibrate harmonically on a rigid slab, with imaginary modes and those under 50 cm⁻¹ raised to that, which understates the entropy of what is loosely bound. They leave out the layer's own vibrations and the entropy of its arrangements. The products apart have no energy here, so no rise to them is counted.", "°C": [200, 300, 400], "forward": {"rev-vdW-DF2_zero_point_change_to_the_top_eV": -0.16, "rev-vdW-DF2_prefactor_over_the_top_at_300_°C_per_s": "3.9e+11", "log10_rate_constant_per_s": {"rev-vdW-DF2": [3.0, 4.5, 5.6], "r²SCAN+rVV10": [3.7, 5.1, 6.1], "optB88-vdW": [3.0, 4.5, 5.6], "RPBE": [-0.8, 1.4, 2.9], "range": [4.5, 3.7, 3.2], "range_without_RPBE": [0.7, 0.6, 0.5]}}, "from_the_gas": {"about": "Of an ideal gas that is trapped at every collision, and then either leaves or takes this step, on 15 sites a nm². It assumes a free way to where the path begins, which may be a ready hole in the layer, so the real chance may be orders of magnitude lower.", "collisions_per_site_and_s_at_10_Pa": [5000.0, 4500.0, 4200.0], "log10_chance_per_collision_if_the_way_in_is_free": {"rev-vdW-DF2": [0.0, 0.0, 0.0], "r²SCAN+rVV10": [0.0, 0.0, 0.0], "optB88-vdW": [0.0, 0.0, 0.0], "RPBE": [-18.6, -17.0, -15.9], "range": [18.6, 17.0, 15.9], "range_without_RPBE": [0.0, 0.0, 0.0]}}}, "in_rev-vdW-DF2": {"apart": {"Cu(acac)2*": "Cu to 4 Al and 1 Cu; C to 1 Al; O to 2 Al; O to 1 Al (×3)"}, "along_the_path": {"before": {"eV_against_the_top_on_the_structures_mesh": -0.83, "parting_C16–H17_Å": 1.11, "bonded": "Cu to 4 Al and 1 Cu; C to 1 Al; O to 2 Al; O to 1 Al (×3)"}, "top": {"eV_against_the_top_on_the_structures_mesh": 0.0, "parting_C16–H17_Å": 1.61, "bonded": "Cu to 4 Al and 1 Cu; C to 1 Al; O to 2 Al; O to 1 Al (×3); H to 1 Al"}, "after": {"eV_against_the_top_on_the_structures_mesh": -0.72, "parting_C16–H17_Å": 3.55, "bonded": "Cu to 4 Al and 1 Cu; C to 1 Al; O to 2 Al; O to 1 Al (×3); H to 2 Al"}}, "at_the_top": {"bonds_to_the_slab_Å": {"Cu1–Cu(s)": [2.4], "Cu1–Al(s)": [2.53, 2.55, 2.64, 2.79], "C6–Al(s)": [2.12], "O7–Al(s)": [1.81, 1.91], "O15–Al(s)": [1.83], "H17–Al(s)": [1.78], "O21–Al(s)": [1.77], "O29–Al(s)": [1.86]}, "own_bonds_Å": {"C2–C6": 1.53, "C6–O7": 1.53, "C6–C8": 1.49, "C8–C10": 1.35, "C10–C11": 1.49, "Cu1–O15": 2.04, "C10–O15": 1.37, "C16–C20": 1.4, "C20–O21": 1.35, "C20–C22": 1.44, "C22–C24": 1.37, "C24–C25": 1.5, "Cu1–O29": 2.07, "C24–O29": 1.36}, "bader_charge_e": "not given, as its basins were doubtful", "work_function_eV": {"the_layer_alone": 4.11, "with_it": 3.88}, "wavenumbers_cm-1": "1033i 79 85 87 100 116 129 145 160 168 173 186 194 213 216 221 230 254 264 265 274 289 301 342 347 389 437 443 495 499 523 525 554 602 608 629 657 665 710 757 784 817 883 888 933 935 954 981 1006 1009 1013 1020 1050 1061 1115 1128 1142 1171 1280 1295 1303 1336 1348 1356 1359 1410 1411 1419 1422 1424 1428 1466 1560 1630 2914 2915 2920 2968 2972 2998 3034 3035 3042 3043 3067 3091 3121", "to_the_nearest_spectators_Å": ["H23–H(l) 2.08", "H3–H(l) 2.20", "O21–H(l) 2.22"], "structure_Å": "Cu1 0.00 0.00 0.89; C2 -4.61 -2.45 2.24; H3 -4.88 -3.22 2.97; H4 -5.46 -2.33 1.55; H5 -4.46 -1.50 2.78; C6 -3.32 -2.85 1.53; O7 -2.94 -1.69 0.62; C8 -2.29 -2.94 2.61; H9 -2.65 -3.35 3.56; C10 -1.07 -2.37 2.62; C11 -0.25 -2.11 3.84; H12 -0.71 -2.58 4.73; H13 -0.20 -1.02 4.02; H14 0.78 -2.47 3.73; O15 -0.50 -1.90 1.46; C16 4.43 -1.54 2.36; H17 5.55 -1.42 1.21; H18 4.35 -2.61 2.14; H19 5.10 -1.27 3.17; C20 3.28 -0.77 2.16; O21 2.27 -1.24 1.39; C22 3.08 0.49 2.83; H23 3.77 0.68 3.66; C24 2.13 1.45 2.64; C25 2.01 2.64 3.54; H26 0.99 2.69 3.96; H27 2.16 3.57 2.97; H28 2.73 2.61 4.37; O29 1.24 1.49 1.61; Cu(s) 0.12 -0.29 -1.49; Al(s) -1.63 1.27 -0.57; Al(s) 1.55 1.69 -0.21; Al(s) -1.26 -2.06 -0.19; Al(s) 2.11 -1.32 -0.37; Al(s) -3.53 -4.23 -0.06; Al(s) -4.15 -1.11 -0.60; Al(s) 6.32 -1.76 -0.36; H(l) 5.72 0.86 4.37; H(l) -4.75 -5.40 2.70; H(l) 1.50 -3.28 1.83"}}, "doubts": ["Some of these results are doubtful; see the notes after them."], "notes_on_the_results": {"doubts": ["Cu(acac)2*, with the layer, moves an atom of the slab by about 0.76 Å, so it doesn't simply lie on the face as that was cut.", "On PET-MAD 7 of 56 starts of Cu(acac)2* broke up, so it may split where it reaches the slab, as most of those starts put it in a ready hole in the layer. Its state is only the lowest that stayed whole.", "Cu(acac)2* on the clean face moves an atom of the slab by 0.89 Å, so it doesn't simply lie on the face as that was cut.", "On PET-MAD 29 of 64 starts of Cu(acac)2* on the clean face broke up, so it may split as it lands. Its state is only the lowest that stayed whole.", "The top, with the layer, moves an atom of the slab by about 0.92 Å, so it doesn't simply lie on the face as that was cut."]}, "run_times": ["a search for a fragment's layers with the learned potential PET-MAD (266 atoms): 10,090 s on 16 vCPUs (AMD EPYC).", "anneals by molecular dynamics, and relaxations with a learned potential, and not DFT (175 atoms): 129 s on one shared H100.", "relaxations with a learned potential, and not DFT (175 atoms): 1 s on one shared H100.", "rev-vdW-DF2 relaxation of a slab in our DFT code, 5 runs (175 atoms): 218 to 525 s each on 16 vCPUs (AMD EPYC).", "rev-vdW-DF2 single point on a slab in our DFT code, with a search for lower electronic states, 3 runs (175 atoms): 139 to 397 s each on 16 vCPUs (AMD EPYC, Intel Xeon).", "a search for a fragment's poses with the learned potential PET-MAD (139 atoms): 1,261 s on 16 vCPUs (AMD EPYC).", "a search for a step's saddles with the learned potential PET-MAD, 4 runs (139 to 204 atoms): 1,190 to 5,031 s each on 16 vCPUs (AMD EPYC, Intel Xeon).", "a search for a fragment's poses among spectators with the learned potential PET-MAD (204 atoms): 5,554 s on 16 vCPUs (Intel Xeon).", "rev-vdW-DF2 search for a saddle and its ends in our DFT code, with the learned potential PET-MAD choosing the steps, 4 runs (204 atoms): 725 to 4,782 s each on 16 vCPUs (AMD EPYC, Intel Xeon).", "r²SCAN+rVV10 single point on a slab in our DFT code, with a search for lower electronic states (175 atoms): 445 s on 16 vCPUs (Intel Xeon).", "optB88-vdW single point on a slab in our DFT code, with a search for lower electronic states (175 atoms): 298 s on 16 vCPUs (Intel Xeon).", "RPBE single point on a slab in our DFT code, with a search for lower electronic states (175 atoms): 333 s on 16 vCPUs (Intel Xeon).", "rev-vdW-DF2 single point on a slab in our DFT code, with a search for lower electronic states (204 atoms): 142 s on 32 vCPUs (AMD EPYC).", "r²SCAN+rVV10 single point on a slab in our DFT code, with a search for lower electronic states (204 atoms): 129 s on 32 vCPUs (AMD EPYC).", "optB88-vdW single point on a slab in our DFT code, with a search for lower electronic states (204 atoms): 77 s on 32 vCPUs (Intel Xeon).", "RPBE single point on a slab in our DFT code, with a search for lower electronic states (204 atoms): 106 s on 32 vCPUs (Intel Xeon).", "rev-vdW-DF2 force constants of an adsorbate by finite differences in our DFT code, 5 runs (204 atoms): 768 to 2,668 s each on 16 vCPUs (AMD EPYC, Intel Xeon)."]}